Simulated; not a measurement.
{"formula": "MoSn2", "space_group": "P6_222", "property": "surface energy and work function", "of": {"face": "(1 0 -1 0)", "terminations": ["Mo2Sn4, with Sn at 0.79 Å beneath it as cut", "Sn, with 2 Sn at 0.80 Å beneath it as cut"]}, "method": {"name": "r²SCAN on a slab", "program": "dft", "known_error": "In our r²SCAN tests, work functions were 0.2 eV too low on average and up to 0.7 (37 faces of 16 crystals), and five elements' mean surface energies within 21% of measurement; compounds' are untested."}, "notes": ["The surface stress is rough: in our test on one face of a metal, it went from 0.8 to 1.9 N/m with the mesh and the thickness.", "The cut breaks 33.1 Sn–Sn (3.18 to 3.64 Å), 15.3 Mo–Sn (2.86 to 2.90 Å) and 2.5 Mo–Mo (2.76 Å) bonds per nm², for the two new faces together.", "The slab's two sides differ, so its energy and stress are their means, and any pair of numbers is in the order of the terminations.", "The slab is bare and stoichiometric. A learned potential (PET-OMat) chose its cut and starting positions, from which r²SCAN relaxed it, with its middle held. A reconstruction may have been missed, and no other thickness was tried.", "The values leave out spin–orbit coupling.", "The remaining notes are on the crystal's structure and ground state.", "r²SCAN puts grey tin, the reference for Sn, about 0.1 eV per atom too far below white tin, the metal (against the real difference in Mehl et al., arXiv:2010.07168). So a metal's formation energy can be about 0.1 eV too high for each Sn atom, as our fit to measured intermetallics also finds, with a wide scatter. That changes its energy above the hull only where elemental Sn is a competing phase."], "structure": {"cell": {"a": 5.513, "c": 14.241}, "sites": [["Mo", "3a", 0, 0, 0], ["Mo", "3c", 0.5, 0, 0], ["Sn", "6f", 0.5, 0, 0.3968], ["Sn", "6j", 0.1673, 0.3346, 0.5]], "relaxed_in": "r²SCAN", "starting_structure": "a calculated one from the Materials Project", "slab": {"atoms": 54, "thickness_A": 14.3, "surface_cell": {"a": 5.51, "b": 14.24, "gamma": 90.0}}}, "values": {"mean_surface_energy_J_per_m2": 1.17, "work_function_eV": [4.24, 4.4], "mean_tensile_surface_stress_averaged_over_directions_N_per_m": 1.3, "outer_atoms_move_out_from_slab_middle_A": [{"Mo": -0.12, "Sn": {"least": 0.0, "greatest": 0.17}}, {"Sn": -0.26}]}, "ground_state": {"method": "r²SCAN", "program": "dft", "energy_above_hull_meV_per_atom": 61, "magnetic_order": "none"}, "notes_on_the_results": {"notes": ["Another cut of this face gives 1.19 J/m²."]}, "run_times": {"this_property": ["The learned potential PET-OMat, first guess at the structure, which DFT may not use (18 atoms): 7 s on 4 vCPUs (AMD EPYC).", "The learned potential PET-OMat, screening and relaxations of candidate slabs, 3 runs (at most 112 atoms): from 34 s (1 face) to 4.5 min (13 faces) on 16 vCPUs (AMD EPYC), summing to 6.1 min.", "r²SCAN relaxation in a fixed cell, 5 runs (cell with vacuum): from 3.0 min (18 atoms, 49 k-points, 6 steps) to 34 min (54 atoms, 21 k-points, 10 steps) on 16 vCPUs (AMD EPYC), summing to 96 min.", "r²SCAN single point, 9 runs: from 19 s (18 atoms, 500 k-points) to 8.6 min (54 atoms, 40 k-points, cell with vacuum) on 16 vCPUs (AMD EPYC), summing to 33 min.", "Together these used 36 vCPU-hours.", "These runs were for 5 cuts of its faces together."]}}